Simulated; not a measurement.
{"formula": "Ca4AgAuN2", "space_group": "Amm2", "property": "Bader charges", "method": {"name": "r²SCAN, with Bader's analysis of the density", "program": "our DFT code", "known_error": "In our tests on over 100 crystals, our DFT code's and VASP's mean charges of an element differed by 0.01 e in the median, and by about 0.3 e at most, in perchlorates, where our DFT code's match a calculation with all the electrons."}, "notes": ["A Bader charge is not an oxidation state: in a salt it's usually smaller, and in an alloy it also counts how the atoms share the space.", "Our own script averages the atoms' charges, and gives any maximum of the density on a bond between two like atoms of a non-metal or metalloid to those atoms.", "Electrons between the atoms, as in an electride, count as an atom's unless the density has a maximum there.", "The values leave out spin–orbit coupling."], "caution": "The crystal's structure or ground state is in some doubt; see the notes after the results.", "values": {"mean_charges_e": {"Ca": 1.4, "Ag": -0.67, "Au": -0.97, "N": -1.98}, "mean_basin_volumes_Å3": {"Ca": 13.9, "Ag": 29.9, "Au": 32.8, "N": 20.5}}, "structure": {"cell": {"a": 4.917, "b": 3.543, "c": 18.259}, "sites": [["Ca", "2a", 0, 0, 0], ["Ca", "2a", 0, 0, 0.1775], ["Ca", "2b", 0.5, 0, 0.3891], ["Ca", "2b", 0.5, 0, 0.5669], ["Ag", "2a", 0, 0, 0.8223], ["Au", "2b", 0.5, 0, 0.7447], ["N", "2a", 0, 0, 0.5897], ["N", "2b", 0.5, 0, 0.9764]], "relaxed_in": "r²SCAN", "starting_structure": "a calculated one from the Open Quantum Materials Database"}, "ground_state": {"method": "r²SCAN", "program": "our DFT code", "energy_above_hull_meV_per_atom": 0, "magnetic_order": "none"}, "notes_on_the_results": {"notes": ["The remaining notes are on the crystal's structure and ground state.", "The ground state's bands, in r²SCAN, touch or overlap only slightly, and that functional can close a real gap."]}, "run_times": {"this_property": ["Our DFT code, r²SCAN single point with Bader charges (8 atoms, 560 k-points): 37 s on 4 vCPUs (AMD EPYC)."]}}